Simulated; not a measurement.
{"material": "amorphous Ga₂O₃ on Si", "family": "amorphous insulators on silicon, germanium and other cubic channels", "design": {"channel": "Si", "host": "Ga", "guest": null, "share": 0.4, "nitrogen": 0}, "what": "one periodic stack of amorphous Ga₂O₃ and Si(001), with two interfaces", "formula": "Ga54O97Si88", "method": "A stack is periodic, with two abrupt interfaces on Si(001), and has no native oxide, interlayer, hydrogen or fixed charge. The insulator has just enough extra anions to take the electrons of the faces' cut bonds. The insulator was melted and quenched between the faces by the learned potential PET-MAD, with every mass set to 25 u, under restraints that keep the channel whole, its back bonds free of anions, the anions apart and the film unpolarised. Then r²SCAN relaxed it for up to about eight steps at one k-point, with the channel's inner planes held, and lined up the two sides by the potentials at their atoms. The insulator's edges are medians over 6 cells of the glass alone, which PET-MAD quenched and r²SCAN relaxed. They are from PBE0 with 1/ε∞ of exact exchange, in one snapshot of PET-MAD's zero-point and 300 K vibrations. The channel's edges are HSE06's at r²SCAN's lattice, with the valence edge raised as spin–orbit coupling raises r²SCAN's. The code is our DFT code, but for the channel's lattice and spin–orbit shift and the glass's ε∞, which are VASP's.", "check_against_measurements": {"summary": "This method failed its check, against internal photoemission from one group on 12 channels and photoemission from seven groups on silicon. Between channels, a change in the insulator's conduction edge over the channel's valence edge was 0.68 eV off (root mean square), where 0.5 was allowed and predicting no change gives 0.70. A change of insulator was 0.69 eV off for electrons, against 0.64, and 0.87 for holes, against 0.92. Without silica, both were about twice as far off as predicting no change. Against internal photoemission, the conduction edges of insulators other than silica lay 0.5 eV too low on silicon, on average, and 0.5 eV too high on germanium. Barriers for holes were 0.7 eV too high on average, and Al₂O₃'s and HfO₂'s on silicon 0.9 to 2.3 eV too high. Nine of the alloy channels weren't compared, SiGe among them. The channel's gap, which the barrier for electrons subtracts, is unchecked, as are the density, the permittivity and the bonds.", "properties": {}}, "caveats": ["The potential feels no long-range field, and it sets where the ions near the interface end up, and so the interface's dipole. Melting eight pairs again in r²SCAN moved their mean barriers by up to 0.7 eV, and the standard errors leave that out.", "A stack has a gap if r²SCAN gives it over 0.3 eV at its one k-point. The others are averaged in, and the mean is unsound if they are the majority.", "By our own rule, a cell is partly crystallised if its cations' strongest Bragg peak is over half a perfect crystal's. Glassy ones have 0.15 to 0.4 of it, and some lie between.", "The hybrid's gaps of these glasses can miss those of real films by about 2 eV either way. Silica's is 9.9 eV against a measured 8.9 (Afanas'ev and Stesmans, 2000)."], "this_stack": {"electron_barrier_ev": null, "hole_barrier_ev": null, "r2scan_gap_at_one_k_point_ev": 0.083}, "mean_of_all_stacks": {"electron_barrier_ev": null, "hole_barrier_ev": null, "percent_with_a_gap": 0.0}, "partly_crystallised": false, "strongest_bragg_peak_of_the_cations": 0.304, "mean_atom_of_the_channel_faces": {"bonds_to_insulator_anions": 2.062, "bonds_to_insulator_cations": 0.0, "bonds_along_the_face": 0.0, "share_with_under_four_bonds": 0.0}, "largest_force_left_ev_angstrom": 0.11, "quench_ps": 15.3, "structure_from_learned_potential": {"lattice_angstrom": [[10.88, 0.0, 0.0], [0.0, 10.88, 0.0], [0.0, 0.0, 32.35]], "sites_fractional": [["Si", 0.0242, 0.0167, 0.4195], ["Si", 0.2433, 0.2144, 0.4235], ["Si", 0.0231, 0.5238, 0.4225], ["Si", 0.2293, 0.7351, 0.4217], ["Si", 0.5294, 0.0139, 0.42], ["Si", 0.7321, 0.2234, 0.4168], ["Si", 0.5259, 0.5117, 0.4238], ["Si", 0.7267, 0.7272, 0.4209], ["Si", 0.1324, 0.3711, 0.3839], ["Si", 0.3813, 0.1178, 0.3782], ["Si", 0.1263, 0.8726, 0.3774], ["Si", 0.3777, 0.6222, 0.3826], ["Si", 0.6252, 0.3724, 0.3781], ["Si", 0.8782, 0.1193, 0.3773], ["Si", 0.628, 0.8705, 0.3773], ["Si", 0.8757, 0.6232, 0.3797], ["Si", 0.0029, 0.2534, 0.3381], ["Si", 0.2519, 0.9982, 0.3361], ["Si", 0.9973, 0.7497, 0.3365], ["Si", 0.2518, 0.4981, 0.3389], ["Si", 0.4982, 0.2503, 0.3363], ["Si", 0.7518, 0.9967, 0.3357], ["Si", 0.4965, 0.748, 0.3373], ["Si", 0.7515, 0.4986, 0.3368], ["Si", 0.125, 0.125, 0.2943], ["Si", 0.375, 0.375, 0.2943], ["Si", 0.125, 0.625, 0.2943], ["Si", 0.375, 0.875, 0.2943], ["Si", 0.625, 0.125, 0.2943], ["Si", 0.875, 0.375, 0.2943], ["Si", 0.625, 0.625, 0.2943], ["Si", 0.875, 0.875, 0.2943], ["Si", 0.0, 0.0, 0.2522], ["Si", 0.25, 0.25, 0.2522], ["Si", 0.0, 0.5, 0.2522], ["Si", 0.25, 0.75, 0.2522], ["Si", 0.5, 0.0, 0.2522], ["Si", 0.75, 0.25, 0.2522], ["Si", 0.5, 0.5, 0.2522], ["Si", 0.75, 0.75, 0.2522], ["Si", 0.125, 0.375, 0.2102], ["Si", 0.375, 0.125, 0.2102], ["Si", 0.125, 0.875, 0.2102], ["Si", 0.375, 0.625, 0.2102], ["Si", 0.625, 0.375, 0.2102], ["Si", 0.875, 0.125, 0.2102], ["Si", 0.625, 0.875, 0.2102], ["Si", 0.875, 0.625, 0.2102], ["Si", 0.0, 0.25, 0.1682], ["Si", 0.25, 0.0, 0.1682], ["Si", 0.0, 0.75, 0.1682], ["Si", 0.25, 0.5, 0.1682], ["Si", 0.5, 0.25, 0.1682], ["Si", 0.75, 0.0, 0.1682], ["Si", 0.5, 0.75, 0.1682], ["Si", 0.75, 0.5, 0.1682], ["Si", 0.125, 0.125, 0.1261], ["Si", 0.375, 0.375, 0.1261], ["Si", 0.125, 0.625, 0.1261], ["Si", 0.375, 0.875, 0.1261], ["Si", 0.625, 0.125, 0.1261], ["Si", 0.875, 0.375, 0.1261], ["Si", 0.625, 0.625, 0.1261], ["Si", 0.875, 0.875, 0.1261], ["Si", 0.998, 0.0019, 0.0839], ["Si", 0.2578, 0.2474, 0.081], ["Si", 0.0008, 0.4953, 0.0831], ["Si", 0.2532, 0.7521, 0.0844], ["Si", 0.4943, 0.0022, 0.0826], ["Si", 0.7545, 0.251, 0.0822], ["Si", 0.5013, 0.4986, 0.0831], ["Si", 0.7525, 0.7499, 0.0848], ["Si", 0.1328, 0.3744, 0.0403], ["Si", 0.382, 0.1243, 0.0327], ["Si", 0.1244, 0.8756, 0.0433], ["Si", 0.3811, 0.6314, 0.0422], ["Si", 0.6439, 0.3923, 0.0421], ["Si", 0.8846, 0.13, 0.0389], ["Si", 0.6247, 0.8756, 0.045], ["Si", 0.8731, 0.6227, 0.0421], ["Si", 0.0326, 0.2358, 0.9949], ["Si", 0.2232, 0.0139, 0.9984], ["Si", 0.0221, 0.7275, 0.0034], ["Si", 0.2395, 0.5245, 0.0017], ["Si", 0.5107, 0.1807, 0.9721], ["Si", 0.7298, 0.0182, 0.0051], ["Si", 0.5292, 0.7338, 0.0003], ["Si", 0.7371, 0.5287, 0.9942], ["Ga", 0.6934, 0.0875, 0.7355], ["Ga", 0.8294, 0.9629, 0.9193], ["O", 0.1373, 0.055, 0.6725], ["O", 0.3459, 0.0158, 0.534], ["O", 0.6049, 0.9463, 0.7517], ["O", 0.7181, 0.7109, 0.5831], ["O", 0.0438, 0.5577, 0.9001], ["Ga", 0.8939, 0.18, 0.8754], ["O", 0.9745, 0.0512, 0.9057], ["O", 0.3538, 0.2409, 0.8034], ["Ga", 0.2853, 0.1737, 0.5197], ["Ga", 0.2229, 0.8154, 0.8387], ["Ga", 0.1477, 0.0341, 0.9121], ["O", 0.2377, 0.6238, 0.5976], ["Ga", 0.0826, 0.7195, 0.919], ["O", 0.3058, 0.4737, 0.9612], ["Ga", 0.0615, 0.333, 0.5528], ["Ga", 0.8272, 0.1799, 0.6647], ["Ga", 0.8654, 0.8012, 0.5761], ["O", 0.1076, 0.2143, 0.7802], ["O", 0.7028, 0.0722, 0.6778], ["O", 0.8066, 0.4924, 0.9518], ["O", 0.787, 0.5074, 0.5229], ["Ga", 0.1955, 0.5825, 0.782], ["Ga", 0.6118, 0.7476, 0.629], ["O", 0.4829, 0.1053, 0.9288], ["O", 0.04, 0.0655, 0.602], ["Ga", 0.5229, 0.2222, 0.8086], ["O", 0.482, 0.4448, 0.4657], ["O", 0.7918, 0.1468, 0.6063], ["O", 0.5284, 0.5304, 0.8949], ["O", 0.9118, 0.3473, 0.8734], ["O", 0.8583, 0.1205, 0.7338], ["Ga", 0.3949, 0.9185, 0.5809], ["O", 0.6519, 0.8146, 0.6797], ["O", 0.6314, 0.2261, 0.7631], ["Ga", 0.1113, 0.1914, 0.6361], ["O", 0.4754, 0.8028, 0.9599], ["Ga", 0.9886, 0.7099, 0.6679], ["O", 0.4849, 0.9469, 0.4614], ["Ga", 0.7624, 0.7244, 0.8491], ["Ga", 0.6077, 0.4379, 0.657], ["O", 0.1935, 0.1367, 0.8721], ["Ga", 0.728, 0.3798, 0.7631], ["O", 0.3582, 0.8752, 0.8746], ["O", 0.1254, 0.6306, 0.4325], ["Ga", 0.2661, 0.8543, 0.7451], ["O", 0.8954, 0.2615, 0.5443], ["O", 0.1318, 0.3423, 0.6077], ["O", 0.3148, 0.3951, 0.8838], ["Ga", 0.295, 0.7149, 0.6527], ["O", 0.1297, 0.1182, 0.4303], ["O", 0.5482, 0.1816, 0.6041], ["Ga", 0.5002, 0.5415, 0.7587], ["Ga", 0.2553, 0.1834, 0.759], ["O", 0.2862, 0.0251, 0.7376], ["Ga", 0.983, 0.7319, 0.7695], ["Ga", 0.584, 0.0498, 0.6374], ["O", 0.1271, 0.1205, 0.9779], ["Ga", 0.6799, 0.551, 0.5648], ["O", 0.6302, 0.1213, 0.4323], ["O", 0.6277, 0.6195, 0.4341], ["O", 0.2467, 0.9475, 0.951], ["O", 0.8035, 0.493, 0.7267], ["Ga", 0.9495, 0.5713, 0.516], ["Ga", 0.6677, 0.8095, 0.7782], ["O", 0.3043, 0.2571, 0.709], ["O", 0.2653, 0.798, 0.465], ["O", 0.6832, 0.4211, 0.6014], ["O", 0.2336, 0.6444, 0.8343], ["O", 0.3786, 0.2991, 0.548], ["O", 0.0645, 0.8538, 0.8056], ["O", 0.3439, 0.8572, 0.7974], ["O", 0.7722, 0.7909, 0.4631], ["O", 0.454, 0.685, 0.6249], ["Ga", 0.3907, 0.6398, 0.5729], ["O", 0.9667, 0.4882, 0.4673], ["Ga", 0.7331, 0.6542, 0.7074], ["O", 0.3729, 0.7893, 0.7046], ["O", 0.9544, 0.8204, 0.6232], ["O", 0.8057, 0.2849, 0.4545], ["O", 0.4438, 0.3931, 0.6406], ["O", 0.6072, 0.8017, 0.8317], ["Ga", 0.938, 0.4358, 0.9235], ["O", 0.7708, 0.9265, 0.9678], ["O", 0.6288, 0.6294, 0.9846], ["O", 0.3141, 0.2292, 0.4672], ["Ga", 0.4703, 0.9088, 0.8343], ["O", 0.2466, 0.6808, 0.9151], ["O", 0.6395, 0.2961, 0.5276], ["O", 0.1099, 0.8689, 0.8827], ["O", 0.7508, 0.1054, 0.8964], ["O", 0.8252, 0.7727, 0.7952], ["O", 0.2482, 0.5367, 0.6724], ["O", 0.9795, 0.9657, 0.4637], ["O", 0.2767, 0.882, 0.6185], ["Ga", 0.9703, 0.4346, 0.8233], ["O", 0.9167, 0.0858, 0.8269], ["O", 0.8712, 0.3297, 0.7909], ["Ga", 0.3561, 0.4193, 0.694], ["Ga", 0.886, 0.4241, 0.6788], ["Ga", 0.4314, 0.4312, 0.9263], ["Ga", 0.494, 0.3892, 0.5178], ["Ga", 0.6262, 0.4668, 0.8562], ["O", 0.7397, 0.3293, 0.6732], ["O", 0.6072, 0.6774, 0.7482], ["Ga", 0.7931, 0.3427, 0.5052], ["O", 0.9714, 0.2704, 0.6675], ["O", 0.686, 0.5927, 0.6569], ["O", 0.4063, 0.786, 0.5428], ["O", 0.139, 0.7825, 0.6691], ["O", 0.2917, 0.1629, 0.6268], ["Ga", 0.3066, 0.093, 0.6815], ["O", 0.1547, 0.7237, 0.7496], ["Ga", 0.3728, 0.8825, 0.4957], ["O", 0.8494, 0.8473, 0.8766], ["O", 0.4653, 0.0271, 0.6786], ["O", 0.5966, 0.2902, 0.8563], ["O", 0.1263, 0.197, 0.5314], ["Ga", 0.9763, 0.931, 0.8461], ["Ga", 0.1465, 0.5035, 0.6252], ["Ga", 0.6855, 0.2617, 0.5828], ["O", 0.5201, 0.3224, 0.9576], ["O", 0.5544, 0.9148, 0.6046], ["O", 0.5109, 0.5368, 0.5495], ["O", 0.125, 0.6214, 0.9893], ["O", 0.5344, 0.0662, 0.8369], ["O", 0.6007, 0.4542, 0.7957], ["O", 0.018, 0.5684, 0.7888], ["Ga", 0.2091, 0.5299, 0.8773], ["O", 0.8938, 0.727, 0.7152], ["O", 0.6449, 0.1325, 0.988], ["Ga", 0.3466, 0.8139, 0.9271], ["O", 0.9844, 0.7845, 0.9578], ["Ga", 0.5146, 0.8811, 0.7042], ["O", 0.8535, 0.9506, 0.5447], ["Ga", 0.9125, 0.0987, 0.5667], ["Ga", 0.9486, 0.1749, 0.7775], ["Ga", 0.2408, 0.278, 0.8483], ["O", 0.9395, 0.7365, 0.5281], ["Ga", 0.8863, 0.8672, 0.4934], ["O", 0.7717, 0.5595, 0.8525], ["Ga", 0.5878, 0.1418, 0.8873], ["Ga", 0.4007, 0.2706, 0.6049], ["O", 0.0485, 0.4969, 0.5528], ["O", 0.9874, 0.5423, 0.6525], ["Ga", 0.1132, 0.9256, 0.6334], ["O", 0.3333, 0.5128, 0.7583], ["O", 0.5209, 0.4537, 0.7102], ["O", 0.1382, 0.4122, 0.8346], ["O", 0.991, 0.3011, 0.9523]]}, "structure_after_r2scan": {"lattice_angstrom": [[10.88, 0.0, 0.0], [0.0, 10.88, 0.0], [0.0, 0.0, 32.35]], "sites_fractional": [["Si", 0.0227, 0.0172, 0.42], ["Si", 0.2393, 0.2161, 0.4226], ["Si", 0.0216, 0.5257, 0.4239], ["Si", 0.2264, 0.7366, 0.4206], ["Si", 0.5285, 0.0161, 0.4206], ["Si", 0.7294, 0.226, 0.4162], ["Si", 0.5207, 0.5143, 0.4216], ["Si", 0.7233, 0.7259, 0.4204], ["Si", 0.1292, 0.3728, 0.3846], ["Si", 0.3794, 0.1185, 0.3787], ["Si", 0.1232, 0.8739, 0.3772], ["Si", 0.3745, 0.6249, 0.3816], ["Si", 0.6225, 0.3735, 0.3776], ["Si", 0.8773, 0.1209, 0.378], ["Si", 0.6262, 0.8717, 0.3778], ["Si", 0.8746, 0.6225, 0.3804], ["Si", 0.0024, 0.2532, 0.3382], ["Si", 0.2512, 0.9982, 0.3361], ["Si", 0.996, 0.7487, 0.3365], ["Si", 0.2499, 0.4979, 0.3387], ["Si", 0.4971, 0.2492, 0.336], ["Si", 0.7516, 0.997, 0.336], ["Si", 0.4966, 0.749, 0.337], ["Si", 0.751, 0.4986, 0.3367], ["Si", 0.125, 0.125, 0.2943], ["Si", 0.375, 0.375, 0.2943], ["Si", 0.125, 0.625, 0.2943], ["Si", 0.375, 0.875, 0.2943], ["Si", 0.625, 0.125, 0.2943], ["Si", 0.875, 0.375, 0.2943], ["Si", 0.625, 0.625, 0.2943], ["Si", 0.875, 0.875, 0.2943], ["Si", 0.0, 0.0, 0.2522], ["Si", 0.25, 0.25, 0.2522], ["Si", 0.0, 0.5, 0.2522], ["Si", 0.25, 0.75, 0.2522], ["Si", 0.5, 0.0, 0.2522], ["Si", 0.75, 0.25, 0.2522], ["Si", 0.5, 0.5, 0.2522], ["Si", 0.75, 0.75, 0.2522], ["Si", 0.125, 0.375, 0.2102], ["Si", 0.375, 0.125, 0.2102], ["Si", 0.125, 0.875, 0.2102], ["Si", 0.375, 0.625, 0.2102], ["Si", 0.625, 0.375, 0.2102], ["Si", 0.875, 0.125, 0.2102], ["Si", 0.625, 0.875, 0.2102], ["Si", 0.875, 0.625, 0.2102], ["Si", 0.0, 0.25, 0.1682], ["Si", 0.25, 0.0, 0.1682], ["Si", 0.0, 0.75, 0.1682], ["Si", 0.25, 0.5, 0.1682], ["Si", 0.5, 0.25, 0.1682], ["Si", 0.75, 0.0, 0.1682], ["Si", 0.5, 0.75, 0.1682], ["Si", 0.75, 0.5, 0.1682], ["Si", 0.125, 0.125, 0.1261], ["Si", 0.375, 0.375, 0.1261], ["Si", 0.125, 0.625, 0.1261], ["Si", 0.375, 0.875, 0.1261], ["Si", 0.625, 0.125, 0.1261], ["Si", 0.875, 0.375, 0.1261], ["Si", 0.625, 0.625, 0.1261], ["Si", 0.875, 0.875, 0.1261], ["Si", 0.9964, 0.0029, 0.084], ["Si", 0.2558, 0.2479, 0.0812], ["Si", 0.9985, 0.4972, 0.0835], ["Si", 0.2516, 0.7527, 0.0846], ["Si", 0.4915, 0.0037, 0.083], ["Si", 0.7529, 0.2504, 0.0824], ["Si", 0.4984, 0.4997, 0.0833], ["Si", 0.7487, 0.7524, 0.085], ["Si", 0.1295, 0.3756, 0.0414], ["Si", 0.3763, 0.1222, 0.033], ["Si", 0.1217, 0.8758, 0.0437], ["Si", 0.3764, 0.6301, 0.0424], ["Si", 0.6413, 0.3929, 0.0427], ["Si", 0.8799, 0.1288, 0.0391], ["Si", 0.6182, 0.8759, 0.0452], ["Si", 0.8689, 0.6246, 0.043], ["Si", 0.0264, 0.2382, 0.9974], ["Si", 0.2162, 0.0149, 0.9983], ["Si", 0.0178, 0.7289, 0.0045], ["Si", 0.2338, 0.5246, 0.0019], ["Si", 0.5025, 0.181, 0.9732], ["Si", 0.722, 0.0198, 0.0057], ["Si", 0.5193, 0.7361, 0.0007], ["Si", 0.7296, 0.534, 0.9953], ["Ga", 0.682, 0.085, 0.7359], ["Ga", 0.818, 0.959, 0.92], ["O", 0.1155, 0.0546, 0.6713], ["O", 0.3319, 0.0207, 0.5327], ["O", 0.5857, 0.9464, 0.7514], ["O", 0.6966, 0.7141, 0.5825], ["O", 0.0259, 0.5594, 0.9013], ["Ga", 0.8837, 0.1769, 0.8802], ["O", 0.9594, 0.0575, 0.9149], ["O", 0.3359, 0.2387, 0.8035], ["Ga", 0.2725, 0.177, 0.5179], ["Ga", 0.2051, 0.8135, 0.8378], ["Ga", 0.129, 0.0298, 0.9108], ["O", 0.2182, 0.6279, 0.5953], ["Ga", 0.0642, 0.722, 0.9179], ["O", 0.2959, 0.4785, 0.96], ["Ga", 0.0453, 0.3335, 0.5522], ["Ga", 0.8, 0.1881, 0.6574], ["Ga", 0.8428, 0.8057, 0.5752], ["O", 0.0937, 0.2125, 0.7847], ["O", 0.6865, 0.0789, 0.6774], ["O", 0.7947, 0.4958, 0.9527], ["O", 0.7741, 0.5102, 0.5234], ["Ga", 0.1729, 0.5799, 0.7813], ["Ga", 0.5893, 0.7501, 0.6285], ["O", 0.4762, 0.1029, 0.9306], ["O", 0.0149, 0.0693, 0.6011], ["Ga", 0.5047, 0.2166, 0.808], ["O", 0.4685, 0.4499, 0.4632], ["O", 0.7641, 0.1502, 0.6015], ["O", 0.5216, 0.5223, 0.8945], ["O", 0.8908, 0.3443, 0.877], ["O", 0.8454, 0.1024, 0.7415], ["Ga", 0.3739, 0.924, 0.58], ["O", 0.6297, 0.8185, 0.6788], ["O", 0.6136, 0.2242, 0.7626], ["Ga", 0.0891, 0.1916, 0.6355], ["O", 0.4586, 0.8007, 0.9605], ["Ga", 0.9659, 0.7114, 0.6662], ["O", 0.4862, 0.9535, 0.4633], ["Ga", 0.7465, 0.7184, 0.8484], ["Ga", 0.582, 0.4419, 0.6556], ["O", 0.1759, 0.1388, 0.8734], ["Ga", 0.7103, 0.3771, 0.7635], ["O", 0.3406, 0.8723, 0.874], ["O", 0.124, 0.6326, 0.4336], ["Ga", 0.2453, 0.853, 0.744], ["O", 0.8826, 0.2643, 0.5425], ["O", 0.113, 0.3413, 0.6073], ["O", 0.2966, 0.3945, 0.8826], ["Ga", 0.2725, 0.7121, 0.6515], ["O", 0.1289, 0.1173, 0.432], ["O", 0.523, 0.1839, 0.6048], ["Ga", 0.4792, 0.5398, 0.7583], ["Ga", 0.2363, 0.183, 0.7592], ["O", 0.2619, 0.0249, 0.7369], ["Ga", 0.9643, 0.7296, 0.7675], ["Ga", 0.5622, 0.052, 0.6381], ["O", 0.122, 0.1254, 0.9816], ["Ga", 0.6581, 0.556, 0.5625], ["O", 0.6291, 0.1237, 0.4327], ["O", 0.6234, 0.6193, 0.434], ["O", 0.2317, 0.9491, 0.9504], ["O", 0.7833, 0.4896, 0.7261], ["Ga", 0.9367, 0.575, 0.5173], ["Ga", 0.651, 0.8096, 0.7778], ["O", 0.2784, 0.2587, 0.7088], ["O", 0.263, 0.8034, 0.4633], ["O", 0.6515, 0.4254, 0.5989], ["O", 0.2134, 0.6426, 0.8337], ["O", 0.3627, 0.3035, 0.5473], ["O", 0.0487, 0.8491, 0.8042], ["O", 0.3245, 0.8555, 0.7965], ["O", 0.7658, 0.7886, 0.4633], ["O", 0.4325, 0.686, 0.6235], ["Ga", 0.3711, 0.6447, 0.5709], ["O", 0.9672, 0.492, 0.4696], ["Ga", 0.7124, 0.6528, 0.7072], ["O", 0.3522, 0.7907, 0.7033], ["O", 0.9311, 0.8248, 0.6225], ["O", 0.7999, 0.2908, 0.4543], ["O", 0.4186, 0.395, 0.6402], ["O", 0.5906, 0.7963, 0.8316], ["Ga", 0.9253, 0.4347, 0.9253], ["O", 0.7542, 0.9255, 0.9682], ["O", 0.6211, 0.6336, 0.9854], ["O", 0.3089, 0.2366, 0.4667], ["Ga", 0.4527, 0.9038, 0.833], ["O", 0.228, 0.6836, 0.9147], ["O", 0.6206, 0.3011, 0.5252], ["O", 0.0882, 0.8709, 0.8814], ["O", 0.7365, 0.0987, 0.8965], ["O", 0.8105, 0.7766, 0.7958], ["O", 0.2232, 0.5384, 0.6694], ["O", 0.9771, 0.966, 0.4644], ["O", 0.2541, 0.8853, 0.6166], ["Ga", 0.9377, 0.4445, 0.8263], ["O", 0.9096, 0.0839, 0.8318], ["O", 0.8515, 0.3291, 0.793], ["Ga", 0.3297, 0.4229, 0.6935], ["Ga", 0.8664, 0.4255, 0.6781], ["Ga", 0.4168, 0.427, 0.9246], ["Ga", 0.4735, 0.3934, 0.5149], ["Ga", 0.6152, 0.4584, 0.8548], ["O", 0.7179, 0.3358, 0.669], ["O", 0.5893, 0.6762, 0.7483], ["Ga", 0.7774, 0.3465, 0.5047], ["O", 0.9468, 0.2683, 0.6661], ["O", 0.6609, 0.5958, 0.6566], ["O", 0.3911, 0.792, 0.5424], ["O", 0.1173, 0.783, 0.6674], ["O", 0.2697, 0.1639, 0.6265], ["Ga", 0.284, 0.0944, 0.6812], ["O", 0.1359, 0.7207, 0.7481], ["Ga", 0.3677, 0.8882, 0.4946], ["O", 0.8347, 0.8421, 0.8774], ["O", 0.4443, 0.031, 0.6793], ["O", 0.5796, 0.284, 0.8557], ["O", 0.1147, 0.2015, 0.5304], ["Ga", 0.9521, 0.9211, 0.8425], ["Ga", 0.1195, 0.508, 0.6201], ["Ga", 0.6529, 0.2655, 0.5805], ["O", 0.5046, 0.3235, 0.9592], ["O", 0.532, 0.9185, 0.605], ["O", 0.4899, 0.5427, 0.5462], ["O", 0.12, 0.6229, 0.9912], ["O", 0.5164, 0.0613, 0.837], ["O", 0.5823, 0.4531, 0.7954], ["O", 0.9964, 0.5691, 0.7888], ["Ga", 0.1892, 0.5283, 0.8769], ["O", 0.8736, 0.7254, 0.7144], ["O", 0.6388, 0.1381, 0.99], ["Ga", 0.331, 0.8138, 0.9269], ["O", 0.9763, 0.7861, 0.9594], ["Ga", 0.4937, 0.8834, 0.7043], ["O", 0.8351, 0.9532, 0.5429], ["Ga", 0.8917, 0.1021, 0.5641], ["Ga", 0.9328, 0.175, 0.7817], ["Ga", 0.2146, 0.2781, 0.8464], ["O", 0.926, 0.7395, 0.5292], ["Ga", 0.8779, 0.8692, 0.4926], ["O", 0.7669, 0.5496, 0.8488], ["Ga", 0.5748, 0.136, 0.8867], ["Ga", 0.3752, 0.274, 0.6043], ["O", 0.0283, 0.4987, 0.5568], ["O", 0.9643, 0.5442, 0.6503], ["Ga", 0.0917, 0.9267, 0.6321], ["O", 0.3102, 0.5099, 0.7569], ["O", 0.4964, 0.4555, 0.7091], ["O", 0.1095, 0.4136, 0.8368], ["O", 0.9842, 0.3061, 0.9553]]}, "definitions": "The barrier for holes is the channel's valence edge less the insulator's, and that for electrons is the insulator's conduction edge less the channel's. By our own rule, the glass's valence edge passes over one filled level for every 20 anions, which in oxides usually puts it 0.2 to 0.7 eV under the highest, and with nitrogen can put it further. Its conduction edge passes over up to as many empty levels that are spread over fewer than ten atoms.", "notes_on_the_results": {"why_null": "Most of this design's stacks have no gap, so charge can cross their interfaces and pin the line-up. The mean barriers are left null, as are those of each stack with no gap."}, "run_times": ["r²SCAN and HSE06 on the channel's crystal in our DFT code (8 atoms): 26 s on 16 vCPUs (Intel Xeon).", "melt, quench and vibrations of the glass with PET-MAD, 6 runs (125 atoms): 2,142 to 2,286 s each on 4 vCPUs (AMD EPYC).", "r²SCAN relaxation of the glass in our DFT code, 6 runs (125 atoms): 135 to 645 s each on 16 vCPUs (AMD EPYC, Intel Xeon).", "levels of the glass in our DFT code, once with HSE06 and twice with dielectric-dependent PBE0, 6 runs (125 atoms): 434 to 827 s each on 16 vCPUs (AMD EPYC).", "melt and quench of the insulator on the channel with PET-MAD, 10 runs (239 atoms): 600 to 1,430 s each on 16 vCPUs (AMD EPYC, Intel Xeon).", "r²SCAN relaxation of the stack in our DFT code, 10 runs (239 atoms): 125 to 309 s each on 16 vCPUs (AMD EPYC, Intel Xeon)."]}